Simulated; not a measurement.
{"formula": "Bi2ZnF12", "space_group": "P-1", "property": "surface energy and band edges", "of": {"face": "(0 0 1)", "termination": "F, with F at 0.68 Å and F at 1.45 Å beneath it as cut"}, "method": {"name": "r²SCAN+rVV10 on a slab, with HSE06 for the band edges that are marked so", "program": "dft", "known_error": "In our tests on ten faces, ionisation energies were on average 0.4 eV off in HSE06 and 0.8 in r²SCAN, and up to 1.1 and 1.7 too low (MgO), and seven faces' affinities 0.3 and 0.4 eV off on average, and up to 0.9 and 1.2; the surface energy is untested."}, "notes": ["Layers, chains or molecules can stay where the learned potential left them, with forces under the limit, so the outer atoms' moves are unsure.", "The cut breaks no bond between nearest neighbours.", "The slab is bare and stoichiometric. A learned potential (PET-OMat) chose its cut and starting positions, from which r²SCAN+rVV10 relaxed it, with its middle held. A reconstruction may have been missed.", "The remaining notes are on the crystal's structure and ground state.", "The gap of a halide in r²SCAN+rVV10 is typically 25 to 35% too narrow, by our tests."], "structure": {"cell": {"a": 4.99, "b": 5.457, "c": 8.587, "alpha": 74.2, "beta": 89.67, "gamma": 63.41}, "sites": [["Bi", "2i", 0.2636, 0.518, 0.7262], ["Zn", "1a", 0, 0, 0], ["F", "2i", 0.0074, 0.2577, 0.127], ["F", "2i", 0.0521, 0.2469, 0.4632], ["F", "2i", 0.0594, 0.2593, 0.8004], ["F", "2i", 0.4497, 0.7513, 0.0583], ["F", "2i", 0.4444, 0.7496, 0.38], ["F", "2i", 0.4662, 0.7589, 0.7134]], "relaxed_in": "r²SCAN+rVV10", "starting_structure": "a guess, made by putting other elements into another crystal's structure, and relaxing or resizing it with learned potentials", "slab": {"atoms": 45, "thickness_A": 24.6, "surface_cell": {"a": 4.99, "b": 5.46, "gamma": 63.4}}}, "values": {"surface_energy_J_per_m2": 0.17, "cleavage_energy_meV_per_A2": 21.3, "ionisation_energy_eV": 10.87, "electron_affinity_eV": 8.12, "ionisation_energy_hse06_eV": 12.17, "electron_affinity_hse06_eV": 7.87, "gap_at_face_eV": 2.75, "tensile_surface_stress_averaged_over_directions_N_per_m": 0.1, "outer_atoms_move_out_from_slab_middle_A": {"F": 0.02}}, "ground_state": {"method": "r²SCAN+rVV10", "program": "dft", "energy_above_hull_meV_per_atom": 0, "magnetic_order": "none"}, "notes_on_the_results": {"notes": ["The values leave out spin–orbit coupling, which takes the crystal's gap from 2.75 to 2.78 eV, and can move both band edges."]}, "run_times": {"this_property": ["The learned potential PET-OMat, first guess at the structure, which DFT may not use (15 atoms): 10 s on 4 vCPUs (AMD EPYC).", "The learned potential PET-OMat, screening and relaxations of candidate slabs, 3 runs (at most 128 atoms): from 2.6 min (1 face) to 9.6 min (13 faces) on 16 vCPUs (AMD EPYC), summing to 16 min.", "r²SCAN+rVV10 relaxation in a fixed cell, 6 runs (cell with vacuum): from 14 s (30 atoms, 12 k-points, 4 steps) to 1.7 min (45 atoms, 8 k-points, 18 steps) on 16 vCPUs, summing to 4.0 min.", "r²SCAN+rVV10 single point, 11 runs: from 6 s (15 atoms, 90 k-points) to 34 s (75 atoms, 15 k-points, cell with vacuum) on 16 vCPUs, summing to 3.2 min.", "r²SCAN+rVV10 single point (15 atoms, 60 k-points): 12 s on 4 vCPUs (AMD EPYC).", "r²SCAN+rVV10 single point with band energies, 3 runs (cell with vacuum): from 35 s (45 atoms, 20 k-points, bands at 38 k-points) to 71 s (75 atoms, 15 k-points, bands at 29 k-points) on 16 vCPUs (AMD EPYC), summing to 2.8 min.", "r²SCAN+rVV10 single point with band energies, 2 runs (15 atoms, bands at 1 k-point): 13 s (48 k-points) and 14 s (60 k-points) on 4 vCPUs (AMD EPYC).", "HSE06 single point with band energies (15 atoms, 60 k-points, bands at 3 k-points): 26 s on 16 vCPUs (AMD EPYC).", "HSE06 single point, 3 runs (cell with vacuum): from 28 s (30 atoms, 9 k-points) to 75 s (45 atoms, 6 k-points) on 16 vCPUs (AMD EPYC), summing to 2.7 min.", "Together these used 7.8 vCPU-hours.", "These runs were for 3 cuts of its faces together."]}}